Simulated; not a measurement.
{"film": "Rh", "face": "Rh(100)", "precursor": "Rh(hfac)(CO)2", "co_reactants": ["N2H4"], "abbreviations": {"Hhfac": "hexafluoroacetylacetone (enol), C5H2O2F6", "hfac": "hexafluoroacetylacetonate, C5HO2F6"}, "about": "A calculated cycle of thermal atomic layer deposition (ALD), in growth on one face of the film itself, so it says nothing of nucleation on another material. Its values are calculated, and use a measurement only where they say so. The precursor and the process may never have been tried, and volatility wasn't calculated. * marks an adsorbed species, (g) a gas and (s) a solid. Formulas show which atoms are joined, and no multiple bonds.", "caveat": "In rev-vdW-DF2's tests of this slab with Cl, CO and an adatom, a finer k-mesh than the energies' moved an energy of adsorption by up to 0.01 eV (0.6%), a wider cell (where the site was the same) by 0.007 eV (0.4%), and more held layers by 0.02 eV (1.1%), where the percentages are of those energies' mean size.", "series": ["Thermal ALD on Rh(100) with N2H4, in which the metal's precursor changes", "Thermal ALD on Rh(100) from Rh(hfac)(CO)2, in which the co-reactant changes", "Thermal ALD from Rh(hfac)(CO)2 and N2H4, in which the film or its face changes"], "conditions": "Rh(hfac)(CO)2 at 10 Pa for 2 s, then N2H4 at 100 Pa for 10 s, each followed by 5 s in vacuum.", "method": {"slab": "The slab was cut from the crystal at rev-vdW-DF2's lattice (a = 3.811 Å), and is 7.6 Å thick, with its lowest 60% of atoms held. In rev-vdW-DF2 its surface energy is 14% above that of the lowest face that was tried, (111).", "dft": "Plane-wave PAW DFT in our DFT code. Each adsorbed fragment and each step was calculated alone on a slab about 11 to 14 Å wide. Learned potentials proposed poses and paths, and rev-vdW-DF2 gave the structures and the adsorbates' harmonic vibrations. r²SCAN+rVV10, optB88-vdW and RPBE are single points on those. optB88-vdW is close kin to rev-vdW-DF2, so their agreement shows little. RPBE has no dispersion, and can leave a molecule unbound on those structures, which acts as a false barrier to its landing, so its kinetics means little for bulky precursors.", "network": "The steps were listed by rule: the loss of each ligand, the scissions of small fragments, chosen transfers of H and of ligands, and the ways to volatile products. A step outside that list may be faster. A metal complex or silane that any of our cycles doses is taken only in the pose in which it lands, even where a step makes it on the face. Some have a form that is lower by 0.2 to about 2 eV, so such a step can be far too slow. A larger ligand breaks down only by the one or two routes that a rough search with the learned potential PET-MAD found easiest, and takes H in one order. That choice matters: for one Ru precursor, adding other cycles' carbon fragments cut the growth 7 to 600 times, and the precursor's own deposition thousands of times.", "rates": "Harmonic transition-state theory, on the adsorbates' own modes less a saddle's lowest, with those under 50 cm⁻¹ raised to that, and ideal gases with their full entropy. There's no tunnelling, and equivalent paths count once. Diffusion and a molecule's landing in its adsorbed state are assumed to have no barrier. An atom joins or leaves a solid, with no barrier, as a bare adatom. On a flat face a lone one usually lies well above the solid, so the last ligand may leave more easily at a real step or island. A metal atom can also do so with one of the face's O, as at a kink, and in a further run with one halogen. Either can give etching, which may or may not be real. Where DFT's layers of a compound film's own elements, or of Al or Zn, gather into islands, atoms also pass straight between those and the solids, which can speed etching as well as growth, though a step's values are a lone adatom's. Other atoms first have to leave theirs.", "simulation": "Our own mean-field rate equations, with 15 sites a nm² and nothing fitted to measurements, ran from the clean face for up to 100 cycles. Residues can go on building up for thousands, so even a growth that isn't marked as still changing may later fall, or stop. By-products never return, one with a metal, Si or B but no C or H leaves no faster than its vapour pressure in that functional allows (where it isn't also a reactant, and the calculated solids and 100 Pa of O2 can make it up; RPBE's is often many powers of ten above the others', and can give false etching), and the face keeps its structure. In a cycle, residues stay on top and block the face, and a solid that their chemical potentials favour is only noted. The precursor was also run by itself, on the steps that all its cycles on this face share, and once more with its metal's carbides, nitrides, oxides and phosphides free to grow and one atomic layer of the film within reach. Any carbon of its own can also become graphite, with no barrier, in a third such run, and in no other. In those three its own O, and its N except on a nitride, are crowded as its other fragments are. No other solid has a surface of its own, so the model can miss the growth of an oxide that ends a real window. The cycles ended sooner only where they repeated exactly, or were very slow to integrate. Any others are marked as still changing if their deposit varied by over 5% plus 0.005 atoms a nm² in the last 30, unless they swing. A swing's mean can depend on the time steps. Bare foreign adatoms that are under 1e-20 a site name no solid, unless the face also holds islands of them, or bare carbon chains.", "crowding": "A fragment's binding weakens as in DFT's layers of it, or of one with the same two or more atoms other than H, and steeply beyond the densest, which a small cell can make too sharp for a large ligand. Any other, and NH3, is raised by the layer's spreading pressure times its van der Waals footprint, and if it's volatile by at most its binding. Any attraction in DFT's layers is left out, unless single atoms gather into islands. A gas with a calculated vapour pressure counts as volatile above 1e-4 Pa, a sharp switch that can itself start or stop the growth. Only this cycle's own layers lend their curves, so another cycle on this face may crowd the same fragment differently. A molecule that may lie on top of the layer takes almost no room, so one that evaporates slowly can pile up past a layer. A metal complex's saddle is raised as its reactants are, and any other by the mean of its two sides. There are no hydrogen bonds between unlike species, so NH3 and H2O are hindered too much. In 5678 of our rev-vdW-DF2 calculations of a fragment or a saddle in a layer of another, made after this rule was chosen, the mean rise was 0.52 eV, and 0.80 eV by this rule, whose mean error was 0.50 eV (77% of the rises' mean size). 40% of those layers were of O, CO, Cl or F, and 75% on pure metals. A full layer can jam, since a step's products need their whole size in it, which can give a false lack of growth. Growth can be very sensitive to those sizes: making one residue 7% smaller cut one cycle's a hundredfold, and giving fragments that differ only in H their own sizes, in place of one, moved some onsets by over 200 K, in several functionals alike. The model also assumes that H crowds only H, that bare metal atoms crowd only each other, that a co-reactant's own O, N, halogen, Si, B, Al or Zn species crowd only each other (but for O beside a halide or oxide precursor), and that all the rest crowd each other. In DFT's layers those groups do crowd each other. The assumption stands in for a real layer's defects and for reactions on top of it, so the groups' amounts can add up to more than a real face holds. One further run has a single group. Where a layer was calculated in two cells, and its lone fragment binds more strongly in the wider one than in the narrower, that gain is left out, as is any smaller repulsion."}, "checks_against_measurements": ["This model missed our pass mark against published processes (70% of each outcome right, and temperatures within 50 K, better than guessing their median and 75% in order). So did an earlier version, whose cases guided its changes. It ran at its own doses, on flat faces, and is fitted to no case, but wasn't built blind to any. Growth counted, self-limited or not, at any temperature that the paper tried, unless one foreign solid stayed favoured. The figures are rev-vdW-DF2's. Its new cases are too few for a pass. Of 6 processes that grew the metal, it grew it in 3, but all of those are just old cases with one more dose. In 6 that grew an oxide or a nitride, it grew no metal, but nothing else either. For 7 precursors, its temperatures of decomposition were a mean 219 K from the published ones (42% of the absolute temperature; +162 K with its sign), or 120 K (23%; +40 K) if their carbon can become graphite, against 85 K for guessing their median. Many of the published ones are only upper bounds, and one is disputed. On the old cases, which are no test of the changes, it grew the metal in 19 of the 24 that did (RPBE in 4, and rev-vdW-DF2 in 2 if every adsorbate crowds every other), and wrongly in 3 of the 11 that didn't. It was off by 78 K (16%; +58 K) in 18 lowest reported temperatures of growth, against 47 K for guessing, and by 267 K (50%; +255 K) in 8 of decomposition, or 126 K (24%; +37 K) with graphite, against 86 K. Temperatures outside 50 to 650 °C count as those ends, and without graphite 9 of the 15 precursors didn't decompose below 650 °C. Most of the processes that grew the metal burn the ligands of Ru, Rh or Ir, and none confirms the model's growth from a chloride, or of a silicide or an aluminide.", "The model also missed our pass mark on published processes for Co, Cu, Ni, Pt, W and four nitrides, with no silicide or aluminide among them. They were listed beforehand, but the model was then changed after runs on closely related cycles, and a few weren't calculated. In rev-vdW-DF2 it grew the metal in 13 of 15 that did (7 if every adsorbate crowds every other, and 4 in RPBE), though two of those were only a Cu precursor's own decomposition. The count stayed at 13 until more of nitrogen's steps were added, which made it 14, but that came after these results had been seen, so the gain is no test. It grew the metal in just 2 of 12 more that had been set aside as poorer tests. It grew a conducting nitride in 2 of 10 that did, and only from 450 °C. Of 28 that gave an oxide, another nitride or nothing, it wrongly grew the conductor in 11 (4 with that crowding), and nothing in 14. With O₂ or O₃ as the only co-reactant, all 12 processes of Co, Cu, Ni and W really gave oxides, but it gave the metal in 7. It was off by a mean 122 K (23% of the absolute temperature; +89 K with its sign) in 11 lowest reported temperatures of growth, most of all on the nitrides, against 79 K for guessing their median. In 11 temperatures of decomposition, many only bounds and none on Cu or Ni, it was off by 264 K (51%; +264 K), or 135 K (26%; +84 K) with graphite, against 66 K. Those figures count as 650 °C the 2 that didn't grow below that, and the 7 that didn't decompose (1 with graphite).", "Against the tabulated enthalpies of 26 whole reactions of 12 precursors (halides, carbonyls and RuO₄), for each molecule of precursor, the mean absolute error was 1.57 eV (47% of the mean size) in rev-vdW-DF2, 1.59 (47%) in r²SCAN+rVV10, 1.94 (57%) in optB88-vdW and 1.76 (52%) in RPBE. Every one was too far uphill in every method, so the methods' spread doesn't show this error. VASP repeated three of them in all but RPBE, and was a further 0.05 to 0.36 eV uphill (2% to 13% of the error). In rev-vdW-DF2, 93 differences between them of over 0.3 eV (5.1 on average) were 15% off, and 95% had the right sign. So rev-vdW-DF2 missed our pass mark (0.5 eV and 15%). For 3 that burn two precursors' ligands, the mean absolute error was 5.53 eV (8.9% of the mean size) in rev-vdW-DF2, 4.46 (7.1%) in r²SCAN+rVV10, 5.67 (9.1%) in optB88-vdW and 4.88 (7.8%) in RPBE. So rev-vdW-DF2 missed our pass mark (the same).", "Against 15 barriers of small molecules on Ru, Rh, Ir and NiAl, derived from measurements (three are those of functionals that match molecular beams, one of them RPBE), the mean absolute error was 0.41 eV (46% of the mean size) in rev-vdW-DF2, 0.50 (55%) in r²SCAN+rVV10, 0.35 (39%) in optB88-vdW and 0.16 (18%) in RPBE. On average rev-vdW-DF2 put the 7 from the gas 0.56 eV (77%) too low, the 5 splittings on the surface 0.29 eV (31%) too low and the 3 recombinations 0.28 eV (22%) too high. In rev-vdW-DF2, 29 differences between them of over 0.2 eV (0.87 on average) were 58% off, and 86% had the right sign. So rev-vdW-DF2 missed our pass mark (0.2 eV and 25%, with differences under 50% off and 85% right in sign). RPBE met it. Trends between faces are barely tested. No measured case had a halogen, a precursor or a large ligand, or was on Mo or a silicide.", "Against 9 binding energies of H, O and small molecules on Ru, Rh and Ir, derived from measurements, the mean absolute error was 0.33 eV (29% of the mean size) in rev-vdW-DF2, 0.49 (43%) in r²SCAN+rVV10, 0.33 (29%) in optB88-vdW and 0.29 (25%) in RPBE. In rev-vdW-DF2, all of them were too strong. RPBE's error is mostly that of NH₃ and two alkanes, which it binds too weakly or not at all. In rev-vdW-DF2, 7 differences between them of over 0.2 eV (0.61 on average) were 25% off, and 100% had the right sign. So rev-vdW-DF2 missed our pass mark (0.2 eV and 25%, with differences under 50% off and 85% right in sign). Trends between faces are barely tested. No measured case had a halogen, a precursor or a large ligand, or was on Mo or a compound."], "this_network": {"fragments": 75, "steps": {"with a saddle": 112, "with no saddle on their lowest proposed path": 2, "with an estimated top": 1, "dropped, since a fragment of theirs falls apart by itself": 1}, "layers": 18}, "how_steps_are_given": "Each functional's list is the reaction energy and the barrier (electronic, in eV), and log10 of the rate constant per second at 200, 300 and 400 °C. All are for the bare face, and count from reactants that lie apart, so crowding changes them. A rate is the constant times each reactant's coverage, and a landing's is for one site at its dose's pressure. The bonds and the prefactor are rev-vdW-DF2's, and the prefactor goes with the electronic barrier at 300 °C. The lists of fastest steps rank only scissions, chosen transfers and desorption, and not additions or most other reverse steps, which may be faster.", "cycle": {"simulation": "rev-vdW-DF2's at 400 °C", "outcome": "self-limited growth", "its last cycle's balance for each Rh atom, to two figures, without traces but with side reactions, which an endless supply of gas can make huge": "Rh(hfac)(CO)2(g) + 86000 N2H4(g) → Rh(s) + 0.26 CF3CHO(g) + 0.78 CO2(g) + 0.06 NHNH(g) + 3.5 HCN(g) + 2.2 CO(g) + 170000 H2(g) + 86000 N2(g) + 48 NH3(g) + 5.2 HF(g)", "route": "One closed route along that cycle's net flows, for one unit of Rh. Others run beside it, so its net reaction needn't be the balance.", "net": {"reaction": "Rh(hfac)(CO)2(g) + 9/4 N2H4(g) → Rh(s) + CO2(g) + 4 HCN(g) + 2 CO(g) + 1/4 N2(g) + 6 HF(g)", "electronic energy, and free energy at 200, 300 and 400 °C with each gas at 1 bar, in eV": {"rev-vdW-DF2": [2.39, -5.71, -7.22, -8.73], "r²SCAN+rVV10": [3.28, -4.82, -6.33, -7.84], "optB88-vdW": [2.1, -6.0, -7.51, -9.02], "RPBE": [0.6, -7.51, -9.01, -10.52]}, "agreement": "The functionals agree on the sign at 300 °C, where they differ by up to 2.68 eV, or 36% of its mean size.", "by_other_methods": {"about": "Enthalpy at 298 K, partly from measurement. The gases and the solid's free atoms are in each method, in Gaussians, with rev-vdW-DF2's vibrations. The atoms condense by their elements' measured enthalpies of sublimation (CRC Handbook, 2000), and a compound forms from its elements in rev-vdW-DF2. It has no spin–orbit coupling, whose lowering of a heavy atom would put deposition further downhill. No rate or simulation uses it. Against the tabulated enthalpies of 12 reductions of gaseous halides and oxides by H₂, the mean absolute error was 0.46 eV (20% of the mean size) in ωB97M-V, 0.55 (23%) in ωB97M(2) and 0.35 (15%) in CCSD(T). So ωB97M-V missed our pass mark (0.5 eV and 15%). On the 26 reactions by which the slabs' methods were checked, the mean absolute error was 0.72 eV (21% of the mean size) in ωB97M-V, 0.85 (25%) in ωB97M(2) and 0.32 (9.4%) in CCSD(T). On the 3 that burn ligands, the mean absolute error was 1.68 eV (2.7% of the mean size) in ωB97M-V, 1.68 (2.7%) in ωB97M(2) and 0.32 (2.1%) in CCSD(T) (on the 1 that gave a value). No scored case had Rh or Ir.", "enthalpy_at_25_°C_eV": {"CCSD(T)": -0.88, "ωB97M-V": -0.13, "ωB97M(2)": -0.27}}}, "doses": [{"dose": "Rh(hfac)(CO)2", "sum": "Rh(hfac)(CO)2(g) + C* → Rh(s) + CO2(g) + 2 CO(g) + HF(g) + 5 CF*", "steps": [{"step": "Rh(hfac)(CO)2(g) → Rh(hfac)(CO)2*", "rev-vdW-DF2": [-4.26, 0.0, 3.6, 3.6, 3.5], "r²SCAN+rVV10": [-5.2, 0.0, 3.6, 3.6, 3.5], "optB88-vdW": [-4.24, 0.0, 3.6, 3.6, 3.5], "RPBE": [-1.37, 0.0, 3.6, 3.6, 3.5]}, {"step": "Rh(hfac)(CO)2* → Rh(hfac)(CO)* + CO*", "rev-vdW-DF2": [-0.08, 0.22, 10.6, 11.0, 11.3], "r²SCAN+rVV10": [-0.05, 0.2, 10.8, 11.2, 11.5], "optB88-vdW": [-0.08, 0.21, 10.7, 11.1, 11.4], "RPBE": [-0.2, 0.19, 10.9, 11.3, 11.5], "bonds_at_the_saddle": "Rh–C 2.76 Å", "log10_prefactor": 12.9}, {"step": "Rh(hfac)(CO)* → Rh(hfac)* + CO*", "rev-vdW-DF2": [0.27, 0.46, 8.0, 8.9, 9.5], "r²SCAN+rVV10": [0.27, 0.43, 8.4, 9.2, 9.7], "optB88-vdW": [0.27, 0.45, 8.1, 8.9, 9.5], "RPBE": [0.26, 0.47, 7.9, 8.8, 9.4], "bonds_at_the_saddle": "Rh–C 2.78 Å", "log10_prefactor": 12.9}, {"step": "Rh(hfac)* → Rh* + hfac*", "rev-vdW-DF2": [-0.06, 0.33, 8.8, 9.4, 9.8], "r²SCAN+rVV10": [-0.02, 0.31, 9.0, 9.6, 10.0], "optB88-vdW": [-0.07, 0.32, 8.9, 9.5, 9.9], "RPBE": [-0.18, 0.39, 8.2, 8.9, 9.4], "bonds_at_the_saddle": "Rh–O 2.92 Å", "log10_prefactor": 12.3}, {"step": "hfac* → CF3C(O)CC(CF3)O* + H*", "rev-vdW-DF2": [-0.26, 0.57, 8.5, 9.4, 9.9], "r²SCAN+rVV10": [-0.37, 0.54, 8.9, 9.6, 10.2], "optB88-vdW": [-0.17, 0.68, 7.4, 8.4, 9.1], "RPBE": [-0.12, 0.66, 7.6, 8.6, 9.3], "bonds_at_the_saddle": "C–H 1.44 Å", "log10_prefactor": 14.4}, {"step": "CF3C(O)CC(CF3)O* → CF2C(O)CC(CF3)O* + F*", "rev-vdW-DF2": [0.01, 0.98, 2.8, 4.6, 5.9], "r²SCAN+rVV10": [-0.07, 1.01, 2.5, 4.4, 5.7], "optB88-vdW": [-0.03, 0.95, 3.2, 4.9, 6.1], "RPBE": [0.15, 1.14, 1.1, 3.2, 4.7], "bonds_at_the_saddle": "C–F 1.89 Å", "log10_prefactor": 13.3}, {"step": "CF2C(O)CC(CF3)O* → CF3C(O)CC(CF)O* + F*", "rev-vdW-DF2": [-0.7, 0.52, 7.9, 8.9, 9.6], "r²SCAN+rVV10": [-0.8, 0.59, 7.2, 8.3, 9.0], "optB88-vdW": [-0.77, 0.44, 8.8, 9.6, 10.2], "RPBE": [-0.77, 0.41, 9.1, 9.9, 10.4], "bonds_at_the_saddle": "C–F 1.91 Å", "log10_prefactor": 13.5}, {"step": "CF3C(O)CC(CF)O* → CF3C(O)CCO* + CF*", "rev-vdW-DF2": [-0.49, 0.87, 4.9, 6.5, 7.6], "r²SCAN+rVV10": [-0.55, 0.91, 4.5, 6.2, 7.3], "optB88-vdW": [-0.39, 0.88, 4.8, 6.4, 7.5], "RPBE": [-0.45, 0.86, 5.0, 6.6, 7.7], "bonds_at_the_saddle": "C–C 2.18 Å", "log10_prefactor": 14.1}, {"step": "CF3C(O)CCO* → CC(CF3)O* + CO*", "rev-vdW-DF2": [-0.71, 0.54, 7.8, 8.7, 9.4], "r²SCAN+rVV10": [-0.74, 0.53, 7.8, 8.8, 9.4], "optB88-vdW": [-0.69, 0.53, 7.8, 8.8, 9.4], "RPBE": [-0.97, 0.52, 7.9, 8.9, 9.5], "bonds_at_the_saddle": "C–C 1.95 Å", "log10_prefactor": 13.5}, {"step": "CC(CF3)O* → CF3CO* + C*", "rev-vdW-DF2": [-1.2, 0.73, 5.5, 6.8, 7.7], "r²SCAN+rVV10": [-1.4, 0.72, 5.6, 6.9, 7.8], "optB88-vdW": [-1.12, 0.79, 4.9, 6.3, 7.3], "RPBE": [-0.96, 0.8, 4.7, 6.2, 7.2], "bonds_at_the_saddle": "C–C 1.85 Å", "log10_prefactor": 13.2}, {"step": "CF3CO* → CCF3* + O*", "rev-vdW-DF2": [-0.23, 1.03, 2.4, 4.3, 5.6], "r²SCAN+rVV10": [-0.32, 1.11, 1.6, 3.6, 5.0], "optB88-vdW": [-0.18, 1.01, 2.6, 4.5, 5.8], "RPBE": [-0.13, 1.02, 2.5, 4.4, 5.7], "bonds_at_the_saddle": "O–C 2.08 Å", "log10_prefactor": 13.3}, {"step": "CCF3* → CCF2* + F*", "rev-vdW-DF2": [0.08, 0.97, 3.1, 4.9, 6.2], "r²SCAN+rVV10": [-0.01, 1.03, 2.5, 4.4, 5.7], "optB88-vdW": [0.05, 0.93, 3.5, 5.2, 6.4], "RPBE": [0.22, 1.07, 2.1, 4.0, 5.4], "bonds_at_the_saddle": "C–F 2.13 Å", "log10_prefactor": 13.4}, {"step": "CCF2* → CF2* + C*", "rev-vdW-DF2": [-0.6, 0.99, 3.3, 5.1, 6.3], "r²SCAN+rVV10": [-0.73, 0.99, 3.3, 5.0, 6.3], "optB88-vdW": [-0.56, 1.0, 3.2, 5.0, 6.2], "RPBE": [-0.51, 0.96, 3.6, 5.3, 6.5], "bonds_at_the_saddle": "C–C 2.00 Å", "log10_prefactor": 13.7}, {"step": "CF2* → CF* + F*", "rev-vdW-DF2": [-0.89, 0.31, 9.6, 10.1, 10.5], "r²SCAN+rVV10": [-1.04, 0.27, 10.1, 10.5, 10.9], "optB88-vdW": [-0.86, 0.3, 9.8, 10.3, 10.6], "RPBE": [-0.77, 0.42, 8.5, 9.2, 9.7], "bonds_at_the_saddle": "F–C 1.73 Å", "log10_prefactor": 12.9}, {"step": "CO* + O* → CO2*", "rev-vdW-DF2": [0.68, 0.94, 2.1, 3.9, 5.1], "r²SCAN+rVV10": [0.67, 1.07, 0.8, 2.8, 4.1], "optB88-vdW": [0.71, 0.95, 2.0, 3.8, 5.0], "RPBE": [0.76, 0.96, 2.0, 3.7, 5.0], "bonds_at_the_saddle": "O–C 1.75 Å", "log10_prefactor": 12.1}, {"step": "CO2* → CO2(g)", "rev-vdW-DF2": [0.43, 0.43, 11.8, 12.6, 13.1], "r²SCAN+rVV10": [0.75, 0.75, 8.4, 9.8, 10.7], "optB88-vdW": [0.4, 0.4, 12.2, 12.9, 13.1], "RPBE": [-0.47, 0.0, 13.0, 13.1, 13.1], "log10_prefactor": 16.4}, {"step": "CO* → CO(g)", "times": "2", "rev-vdW-DF2": [2.12, 2.12, -6.1, -2.3, 0.3], "r²SCAN+rVV10": [2.33, 2.33, -8.4, -4.2, -1.3], "optB88-vdW": [2.06, 2.06, -5.5, -1.8, 0.7], "RPBE": [1.66, 1.66, -1.3, 1.7, 3.7], "log10_prefactor": 16.3}, {"step": "C* + F* → CF*", "times": "3", "rev-vdW-DF2": [0.42, 1.39, -1.5, 1.0, 2.9], "r²SCAN+rVV10": [0.61, 1.61, -3.8, -0.9, 1.2], "optB88-vdW": [0.43, 1.4, -1.6, 1.0, 2.8], "RPBE": [0.3, 1.3, -0.6, 1.8, 3.5], "bonds_at_the_saddle": "C–F 1.83 Å", "log10_prefactor": 13.3}, {"step": "F* + H* → HF*", "rev-vdW-DF2": [0.45, 0.83, 5.1, 6.6, 7.6], "r²SCAN+rVV10": [0.67, 0.98, 3.6, 5.3, 6.5], "optB88-vdW": [0.47, 0.88, 4.6, 6.1, 7.2], "RPBE": [0.19, 0.82, 5.3, 6.7, 7.7], "bonds_at_the_saddle": "F–H 1.27 Å", "log10_prefactor": 13.9}, {"step": "HF* → HF(g)", "rev-vdW-DF2": [0.21, 0.21, 11.4, 11.7, 11.8], "r²SCAN+rVV10": [0.3, 0.3, 10.5, 10.9, 11.2], "optB88-vdW": [0.23, 0.23, 11.2, 11.5, 11.7], "RPBE": [0.03, 0.03, 13.0, 13.1, 13.1], "log10_prefactor": 13.5}, {"step": "Rh* → Rh(s)", "reaction_energy_eV": {"rev-vdW-DF2": -0.83, "r²SCAN+rVV10": -0.84, "optB88-vdW": -0.76, "RPBE": -0.67}}]}, {"dose": "N2H4", "sum": "9/4 N2H4(g) + 5 CF* → 4 HCN(g) + 1/4 N2(g) + 5 HF(g) + C*", "steps": [{"step": "N2H4(g) → N2H4*", "times": "9/4", "rev-vdW-DF2": [-1.68, 0.0, 5.2, 5.1, 5.1], "r²SCAN+rVV10": [-1.89, 0.0, 5.2, 5.1, 5.1], "optB88-vdW": [-1.65, 0.0, 5.2, 5.1, 5.1], "RPBE": [-0.76, 0.0, 5.2, 5.1, 5.1]}, {"step": "N2H4* → NH2NH* + H*", "times": "9/4", "rev-vdW-DF2": [-0.39, 0.78, 6.8, 7.9, 8.7], "r²SCAN+rVV10": [-0.5, 0.8, 6.6, 7.7, 8.5], "optB88-vdW": [-0.36, 0.82, 6.4, 7.5, 8.4], "RPBE": [-0.23, 0.87, 5.8, 7.1, 8.0], "bonds_at_the_saddle": "N–H 1.52 Å", "log10_prefactor": 14.7}, {"step": "NH2NH* → NHNH* + H*", "times": "9/4", "rev-vdW-DF2": [-0.76, 0.62, 8.0, 8.9, 9.5], "r²SCAN+rVV10": [-0.84, 0.62, 8.0, 8.9, 9.5], "optB88-vdW": [-0.71, 0.68, 7.4, 8.4, 9.1], "RPBE": [-0.63, 0.73, 6.8, 7.9, 8.7], "bonds_at_the_saddle": "N–H 1.39 Å", "log10_prefactor": 14.3}, {"step": "NHNH* → NHN* + H*", "times": "1/4", "rev-vdW-DF2": [0.11, 1.14, 3.0, 4.9, 6.2], "r²SCAN+rVV10": [0.07, 1.18, 2.5, 4.5, 5.8], "optB88-vdW": [0.13, 1.18, 2.6, 4.5, 5.9], "RPBE": [0.11, 1.14, 3.0, 4.8, 6.2], "bonds_at_the_saddle": "N–H 1.49 Å", "log10_prefactor": 14.9}, {"step": "NHNH* → 2 NH*", "times": "2", "rev-vdW-DF2": [-1.05, 0.84, 5.3, 6.8, 7.8], "r²SCAN+rVV10": [-1.18, 0.91, 4.7, 6.2, 7.3], "optB88-vdW": [-1.01, 0.8, 5.8, 7.1, 8.1], "RPBE": [-0.93, 0.84, 5.4, 6.8, 7.8], "bonds_at_the_saddle": "N–N 2.06 Å", "log10_prefactor": 14.2}, {"step": "NHN* → N2* + H*", "times": "1/4", "rev-vdW-DF2": [-0.32, 0.83, 6.1, 7.4, 8.4], "r²SCAN+rVV10": [-0.41, 0.84, 6.0, 7.3, 8.3], "optB88-vdW": [-0.32, 0.85, 5.9, 7.2, 8.2], "RPBE": [-0.29, 0.86, 5.8, 7.2, 8.1], "bonds_at_the_saddle": "N–H 1.43 Å", "log10_prefactor": 14.7}, {"step": "CF* → C* + F*", "times": "5", "rev-vdW-DF2": [-0.42, 0.97, 3.3, 5.1, 6.3], "r²SCAN+rVV10": [-0.61, 0.99, 3.1, 4.9, 6.2], "optB88-vdW": [-0.43, 0.96, 3.4, 5.2, 6.4], "RPBE": [-0.3, 1.0, 3.0, 4.8, 6.1], "bonds_at_the_saddle": "C–F 1.83 Å", "log10_prefactor": 13.7}, {"step": "N2* → N2(g)", "times": "1/4", "rev-vdW-DF2": [0.74, 0.74, 9.1, 10.4, 11.3], "r²SCAN+rVV10": [0.94, 0.94, 7.0, 8.6, 9.8], "optB88-vdW": [0.65, 0.65, 10.1, 11.2, 12.0], "RPBE": [-0.09, 0.0, 13.0, 13.1, 13.1], "log10_prefactor": 16.9}, {"step": "NH* → H* + N*", "times": "4", "rev-vdW-DF2": [0.2, 1.38, 0.4, 2.7, 4.3], "r²SCAN+rVV10": [0.18, 1.46, -0.4, 2.0, 3.8], "optB88-vdW": [0.23, 1.43, -0.1, 2.3, 4.0], "RPBE": [0.2, 1.39, 0.3, 2.6, 4.3], "bonds_at_the_saddle": "N–H 1.49 Å", "log10_prefactor": 14.9}, {"step": "C* + N* → CN*", "times": "4", "rev-vdW-DF2": [0.56, 2.21, -10.8, -6.7, -3.8], "r²SCAN+rVV10": [0.61, 2.33, -12.1, -7.8, -4.7], "optB88-vdW": [0.42, 2.18, -10.5, -6.5, -3.6], "RPBE": [0.42, 2.14, -10.1, -6.1, -3.3], "bonds_at_the_saddle": "C–N 1.87 Å", "log10_prefactor": 12.7}, {"step": "CN* + H* → HCN*", "times": "4", "rev-vdW-DF2": [0.09, 0.72, 5.1, 6.4, 7.4], "r²SCAN+rVV10": [0.23, 0.79, 4.3, 5.8, 6.9], "optB88-vdW": [0.06, 0.73, 4.9, 6.3, 7.3], "RPBE": [0.06, 0.72, 5.1, 6.4, 7.4], "bonds_at_the_saddle": "C–H 1.50 Å", "log10_prefactor": 12.7}, {"step": "HCN* → HCN(g)", "times": "4", "rev-vdW-DF2": [2.2, 2.2, -6.0, -2.0, 0.8], "r²SCAN+rVV10": [2.47, 2.47, -8.9, -4.4, -1.2], "optB88-vdW": [2.07, 2.07, -4.7, -0.9, 1.7], "RPBE": [1.39, 1.39, 2.6, 5.1, 6.8], "log10_prefactor": 17.3}, {"step": "F* + H* → HF*", "times": "5", "values": "as above"}, {"step": "HF* → HF(g)", "times": "5", "values": "as above"}]}]}, "competing_reactions": {"fastest_steps_of_each_reactant_and_ligand": {"Rh(hfac)(CO)2*": [{"step": "Rh(hfac)(CO)2* → Rh(hfac)(CO)* + CO*", "values": "as above"}, {"step": "Rh(hfac)(CO)2* → Rh(CO)2* + hfac*", "rev-vdW-DF2": [0.1, 0.91, 3.9, 5.5, 6.7], "r²SCAN+rVV10": [0.18, 0.93, 3.6, 5.3, 6.5], "optB88-vdW": [0.1, 0.9, 3.9, 5.5, 6.7], "RPBE": [-0.17, 0.87, 4.2, 5.8, 7.0], "bonds_at_the_saddle": "Rh–O 2.82 Å", "log10_prefactor": 13.5}, {"step": "Rh(hfac)(CO)2* → Rh(CF3C(O)CC(CF3)O)(CO)2* + H*", "rev-vdW-DF2": [0.31, 1.14, 2.6, 4.5, 5.8], "r²SCAN+rVV10": [0.29, 1.2, 2.0, 4.0, 5.4], "optB88-vdW": [0.4, 1.23, 1.7, 3.7, 5.2], "RPBE": [0.28, 1.21, 1.8, 3.9, 5.3], "bonds_at_the_saddle": "C–H 1.62 Å", "log10_prefactor": 14.5}, {"step": "Rh(hfac)(CO)2* → Rh(hfac)(CO)2(g)", "rev-vdW-DF2": [4.26, 4.26, -25.9, -18.0, -12.5], "r²SCAN+rVV10": [5.2, 5.2, -36.0, -26.3, -19.5], "optB88-vdW": [4.24, 4.24, -25.7, -17.8, -12.3], "RPBE": [1.37, 1.37, 4.9, 7.4, 9.2], "log10_prefactor": 19.4}], "N2H4*": [{"step": "hfac* + N2H4* → Hhfac* + NH2NH*", "rev-vdW-DF2": [-0.39, 0.11, 12.1, 12.1, 12.1], "r²SCAN+rVV10": [-0.44, 0.09, 12.4, 12.3, 12.3], "optB88-vdW": [-0.36, 0.12, 12.0, 12.0, 12.1], "RPBE": [-0.21, 0.35, 9.7, 10.1, 10.4], "bonds_at_the_saddle": "N–H 1.39 Å, O–H 1.15 Å", "log10_prefactor": 13.1}, {"step": "N2H4* → 2 NH2*", "rev-vdW-DF2": [-1.85, 0.42, 9.9, 10.6, 11.0], "r²SCAN+rVV10": [-2.01, 0.52, 8.8, 9.7, 10.3], "optB88-vdW": [-1.88, 0.37, 10.5, 11.0, 11.4], "RPBE": [-1.78, 0.36, 10.5, 11.0, 11.4], "bonds_at_the_saddle": "N–N 1.99 Å", "log10_prefactor": 14.2}, {"step": "N2H4* → NH2NH* + H*", "values": "as above"}, {"step": "N2H4* → N2H4(g)", "rev-vdW-DF2": [1.68, 1.68, 0.0, 3.0, 5.0], "r²SCAN+rVV10": [1.89, 1.89, -2.2, 1.1, 3.4], "optB88-vdW": [1.65, 1.65, 0.3, 3.2, 5.2], "RPBE": [0.76, 0.76, 9.9, 11.1, 11.9], "log10_prefactor": 17.7}], "CO*": [{"step": "CO* → CO(g)", "values": "as above"}, {"step": "CO* → C* + O*", "rev-vdW-DF2": [0.24, 2.0, -8.6, -5.0, -2.5], "r²SCAN+rVV10": [0.05, 2.01, -8.7, -5.1, -2.5], "optB88-vdW": [0.37, 2.13, -10.0, -6.1, -3.4], "RPBE": [0.64, 2.31, -11.9, -7.7, -4.8], "bonds_at_the_saddle": "C–O 1.87 Å", "log10_prefactor": 12.6}], "hfac*": [{"step": "hfac* + N2H4* → Hhfac* + NH2NH*", "values": "as above"}, {"step": "hfac* → CF3C(O)CC(CF3)O* + H*", "values": "as above"}, {"step": "hfac* → CHC(CF3)O* + CF3CO*", "rev-vdW-DF2": [-0.51, 0.6, 7.1, 8.2, 8.9], "r²SCAN+rVV10": [-0.62, 0.58, 7.3, 8.4, 9.1], "optB88-vdW": [-0.46, 0.64, 6.7, 7.9, 8.7], "RPBE": [-0.5, 0.63, 6.8, 7.9, 8.8], "bonds_at_the_saddle": "C–C 1.90 Å", "log10_prefactor": 13.5}]}, "the_precursor_alone": {"about": "One dose and purge of the precursor on the clean face at 400 °C, in rev-vdW-DF2's simulation.", "gases_given_off_less_taken_up_per_nm2": {"CO(g)": 5.4, "Rh(hfac)(CO)2(g)": -2.6, "HF(g)": 2.6, "CO2(g)": 2.3, "CF3CHO(g)": 0.047, "H2(g)": 0.011}, "left_on_each_nm2": {"CF*": 5.8, "CCF3*": 2.0, "CF3CO*": 0.42, "F*": 0.12}, "one_of_its_routes": "Rh(hfac)(CO)2(g) → Rh(s) + CCF3* + CO2(g) + 2 CO(g) + HF(g) + 2 CF*", "steps": [{"step": "Rh(hfac)(CO)2(g) → Rh(hfac)(CO)2*", "values": "as above"}, {"step": "Rh(hfac)(CO)2* → Rh(hfac)(CO)* + CO*", "values": "as above"}, {"step": "Rh(hfac)(CO)* → Rh(hfac)* + CO*", "values": "as above"}, {"step": "Rh(hfac)* → Rh* + hfac*", "values": "as above"}, {"step": "hfac* → CF3C(O)CC(CF3)O* + H*", "values": "as above"}, {"step": "CF3C(O)CC(CF3)O* → CF2C(O)CC(CF3)O* + F*", "values": "as above"}, {"step": "CF2C(O)CC(CF3)O* → CF3C(O)CC(CF)O* + F*", "values": "as above"}, {"step": "CF3C(O)CC(CF)O* → CF3C(O)CCO* + CF*", "values": "as above"}, {"step": "CF3C(O)CCO* → CC(CF3)O* + CO*", "values": "as above"}, {"step": "CC(CF3)O* → CF3CO* + C*", "values": "as above"}, {"step": "CF3CO* → CCF3* + O*", "values": "as above"}, {"step": "CO* + O* → CO2*", "values": "as above"}, {"step": "CO2* → CO2(g)", "values": "as above"}, {"step": "CO* → CO(g)", "times": "2", "values": "as above"}, {"step": "C* + F* → CF*", "values": "as above"}, {"step": "F* + H* → HF*", "values": "as above"}, {"step": "HF* → HF(g)", "values": "as above"}, {"step": "Rh* → Rh(s)", "values": "as above"}]}, "by_thermodynamics": {"about": "Each reactant's most favourable overall reaction by itself or with the film, whatever its rate, among the calculated solids and this network's gases, by rev-vdW-DF2's free energy at 300 °C.", "Rh(hfac)(CO)2": {"reaction": "2/3 Rh(s) + Rh(hfac)(CO)2(g) → 5/3 RhF3(s) + 5 C(s) + 2 CO2(g) + HF(g)", "electronic energy, and free energy at 200, 300 and 400 °C with each gas at 1 bar, in eV": {"rev-vdW-DF2": [-2.34, -3.23, -3.4, -3.56], "r²SCAN+rVV10": [-3.15, -4.04, -4.2, -4.36], "optB88-vdW": [-2.96, -3.85, -4.02, -4.18], "RPBE": [-0.99, -1.88, -2.05, -2.21]}, "agreement": "The functionals agree on the sign at 300 °C, where they differ by up to 2.15 eV, or 63% of its mean size."}, "N2H4": {"reaction": "N2H4(g) → 2 H2(g) + N2(g)", "electronic energy, and free energy at 200, 300 and 400 °C with each gas at 1 bar, in eV": {"rev-vdW-DF2": [-0.21, -1.88, -2.13, -2.38], "r²SCAN+rVV10": [-0.06, -1.73, -1.98, -2.23], "optB88-vdW": [-0.34, -2.0, -2.25, -2.51], "RPBE": [-0.4, -2.07, -2.32, -2.57]}, "agreement": "The functionals agree on the sign at 300 °C, where they differ by up to 0.34 eV, or 16% of its mean size."}}, "decomposition_in_the_gas": {"method": "Single points in Gaussian bases in our DFT code, on PBE0-D3(BJ) structures, for the single steps that a search with the learned potential OrbMol-v2 found likeliest. Saddles have transition-state theory's rates, and bonds that break without one a ceiling, from rejoining at every collision. The rates are for 10 Pa of the vapour in 100 Pa of N2, and are forward ones alone, so less is lost where the products rejoin. Surfaces, chains and routes of several steps aren't counted, and can be far faster. Against 5 measured rates of silanes' and aluminium alkyls' eliminations at high pressure, the rates were off by a mean factor of 18.1 in ωB97M-V, 19.8 in PBE0-D3(BJ) and 86.0 in r²SCAN-D4. As free-energy barriers, in ωB97M-V, 8 differences between them of over 0.2 eV (0.68 on average) were 29% off, and 100% had the right sign. So ωB97M-V missed our pass mark (tenfold, with differences under 50% off and 85% right in sign). No transition metal's rate was checked, nor the slowing at low pressure. These rates aren't in the simulation.", "Rh(hfac)(CO)2": {"fastest_at_400_°C": "Rh(hfac)(CO)2 → Rh(hfac)(CO) + CO", "log10 of a ceiling on the calculated channels' forward rate per second at 200, 300 and 400 °C": {"ωB97M-V": [-3.6, 0.2, 2.9], "PBE0-D3(BJ)": [-6.6, -2.2, 0.8], "r²SCAN-D4": [-8.3, -3.6, -0.4], "ωB97M(2)": [-6.4, -2.1, 1.0], "CCSD(T)": [-5.9, -1.6, 1.3]}}, "N2H4": {"fastest_at_400_°C": "N2H4 → 2 NH2", "doubts": ["The total lacks N2H4 → NHNH + H2, which has no rate but may be faster."], "log10 of a ceiling on the calculated channels' forward rate per second at 200, 300 and 400 °C": {"ωB97M-V": [-16.7, -11.6, -8.0], "PBE0-D3(BJ)": [-16.1, -11.1, -7.6], "r²SCAN-D4": [-13.5, -9.0, -5.9], "ωB97M(2)": [-16.8, -11.7, -8.1], "CCSD(T)": [-15.6, -10.7, -7.3]}}}}, "simulated_growth": {"about": "Simulated every 25 °C. Growth is the metal's atoms a nm² in the last cycle, and counts from 0.15. It's unlimited, as in chemical vapour deposition, if it's over 30 or if a dose of the precursor by itself still deposits over a quarter as much after 200 to 1,900 s of it, on the shared steps, which lack any traps or routes that this cycle's add. That deposit may then still be changing, by tenfold or more. What one reactant deposits otherwise is named at about that share, and etching is a net loss of the metal. Such rates assume an endless supply of gas. Self-limited growth needn't be saturated, since the cycle may clear the residues that stop a reactant by itself. A window is where growth is self-limited, the metal's share of the deposit is within 9 at.% of the film's, the precursor doesn't go on depositing with its residues, and no foreign solid is named. One is named only if it's favoured at the end of every dose (in unlimited growth, of the precursor's), among the elements and the incomplete set of compounds, nearly all binary, that were calculated. The face also has to hold over one atom a nm² of each of its foreign elements, even if only in whole ligands, so a solid may be favoured within a window too. Of several, the one that gains most for each of its atoms is named, though another may be more stable. Where the cycles swing, and no solid passes that test in all of them, one that passes it in over half of them is named. All four functionals put every checked deposition from a halide, a carbonyl or RuO4 too far uphill, by about half of its enthalpy's mean size, so a lack of growth, or etching, may be false even where they agree.", "doubt": "The precursor's carbon has no sink in the model's main runs, so any that stays shuts the face, and limits the growth by assumption. A lack of deposition by the precursor alone, or a window's upper end, is therefore no sign that it's stable. In the other limit, if its carbon can also become graphite with no barrier, which may be too easy, the precursor alone still stops up to 650 °C in rev-vdW-DF2. Other residues, or fragments that don't reach bare C, can still shut the face, so that is no sign of stability either. At 350 to 375 °C in optB88-vdW; 375 °C in RPBE the cycles don't settle, but swing, and their mean is given. Such swings need the model's uniform layer, and may not be real. Whether rev-vdW-DF2 has a window rests on which adsorbates are assumed to crowd each other.", "rev-vdW-DF2": {"outcomes": {"50 to 350 °C": "no growth of Rh, with solid C favoured", "375 to 650 °C": "self-limited growth"}, "°C": [100, 150, 200, 250, 300, 350, 400], "Rh in a cycle": [0, 0, 0, 0, 0.013, 0.13, 1.0], "Rh from the precursor alone, with no sink for its carbon": [0, 0, 0, 0, 0, 0, 0], "Rh from the precursor alone, if its residues can form solids, and its carbon graphite, with no barrier": [0, 0, 0, 0, 0, 0, 0], "C left in broken ligands by its first dose": [7.7, 7.6, 8.8, 9.3, 9.8, 10, 11], "at_350_°C_where_the_cycles_give_no_growth": {"left_on_each_nm2": {"C*": 6.7, "N*": 6.4, "CN*": 0.056}, "most_limiting_step": "C* + N* → CN*, in the dose and purge of N2H4. Its barrier on the bare face is 2.21 eV. Made ten times faster both ways, it raises the growth a few cycles later from 0.13 to 0.93, the most of 48 tried that pile up no residue. Over the last 20 of 200 more cycles the mean growth is 0.93 with that haste, and 0.13 without."}}, "r²SCAN+rVV10": {"outcomes": {"50 to 300 °C": "no growth of Rh, with solid C favoured", "325 to 375 °C": "self-limited growth, with solid C favoured", "400 to 650 °C": "self-limited growth"}, "°C": [100, 150, 200, 250, 300, 350, 400], "Rh in a cycle": [0, 0.13, 0.0097, 0.037, 0.14, 0.3, 0.67], "Rh from the precursor alone, with no sink for its carbon": [0, 0.014, 0, 0, 0, 0, 0], "Rh from the precursor alone, if its residues can form solids, and its carbon graphite, with no barrier": [0, 0.011, 0, 0, 0, 0, 0], "still_changing_in_the_last_cycle": "150 to 175 °C", "earlier_cycles_that_did_grow_where_the_last_doesn't,_if_ten_or_more": {"150 °C": 73, "175 °C": 33}, "C left in broken ligands by its first dose": [8.3, 7.8, 8.0, 9.7, 9.6, 9.8, 10], "at_300_°C_where_the_cycles_give_no_growth": {"left_on_each_nm2": {"C*": 7.9, "N*": 6.7, "CF*": 0.47, "CHC*": 0.25}, "most_limiting_step": "N2H4* → NH2NH* + H*, in the dose and purge of N2H4. Its barrier on the bare face is 0.80 eV. Made ten times faster both ways, it raises the growth a few cycles later from 0.14 to 0.4, the most of 43 tried that pile up no residue. Over the last 20 of 200 more cycles the mean growth is 0.4 with that haste, and 0.14 without."}}, "optB88-vdW": {"outcomes": {"50 to 350 °C": "no growth of Rh, with solid C favoured", "375 to 400 °C": "self-limited growth, with solid C favoured", "425 to 650 °C": "self-limited growth"}, "°C": [100, 150, 200, 250, 300, 350, 400], "Rh in a cycle": [0.017, 0, 0, 0, 0.01, 0.12, 1.0], "Rh from the precursor alone, with no sink for its carbon": [0, 0, 0, 0, 0, 0, 0], "Rh from the precursor alone, if its residues can form solids, and its carbon graphite, with no barrier": [0, 0, 0, 0, 0, 0, 0], "still_changing_in_the_last_cycle": "125 °C", "where_the_layer_swings_from_cycle_to_cycle_so_that_the_last_ones'_mean_is_given": "350 to 375 °C", "C left in broken ligands by its first dose": [8.2, 8.4, 9.2, 9.5, 10, 10, 10], "at_350_°C_where_the_cycles_give_no_growth": {"left_on_each_nm2": {"C*": 6.8, "N*": 4.8}}}, "RPBE": {"outcomes": {"50 °C": "no growth of Rh, with solid C favoured", "75 °C": "no growth of Rh", "100 to 425 °C": "no growth of Rh, with solid C favoured", "450 to 650 °C": "self-limited growth"}, "°C": [100, 150, 200, 250, 300, 350, 400], "Rh in a cycle": [0, 0, 0, 0, 0, 0, 0.045], "Rh from the precursor alone, with no sink for its carbon": [0.0099, 0, 0, 0, 0, 0, 0], "Rh from the precursor alone, if its residues can form solids, and its carbon graphite, with no barrier": [0.01, 0, 0, 0, 0, 0, 0], "where_the_layer_swings_from_cycle_to_cycle_so_that_the_last_ones'_mean_is_given": "350 to 400 °C", "C left in broken ligands by its first dose": [5.7, 4.7, 10, 9.9, 7.4, 6.4, 5.5], "at_400_°C_where_the_cycles_give_no_growth": {"left_on_each_nm2": {"C*": 6.8, "N*": 1.0}}}, "rev-vdW-DF2, if every adsorbate crowds every other": {"50 to 400 °C": "no growth of Rh, with solid C favoured", "425 to 450 °C": "self-limited growth, with solid C favoured", "475 to 650 °C": "self-limited growth"}}, "one_simulated_cycle": {"about": "Cycle 100 of rev-vdW-DF2's simulation at 400 °C, on each nm². Only the largest amounts are given.", "doses": [{"dose": "Rh(hfac)(CO)2", "gases_given_off_less_taken_up": {"CO(g)": 2.2, "Rh(hfac)(CO)2(g)": -1.0, "CO2(g)": 0.8, "HF(g)": 0.65, "N2(g)": 0.47, "CF3CHO(g)": 0.26, "H2(g)": 0.057}, "left_after_its_purge": {"CF*": 4.7, "C*": 3.8, "N*": 2.7}}, {"dose": "N2H4", "gases_given_off_less_taken_up": {"H2(g)": 180000, "N2H4(g)": -88000, "N2(g)": 88000, "NH3(g)": 49, "HF(g)": 4.7, "HCN(g)": 3.6, "NHNH(g)": 0.062}, "left_after_its_purge": {"C*": 4.9, "N*": 3.7}}]}, "simulated_window_up_to_400_°C": {"rev-vdW-DF2": "375 to 400 °C", "r²SCAN+rVV10": "400 °C", "optB88-vdW": "none", "RPBE": "none", "agreement": "The functionals disagree on whether there is one.", "rev-vdW-DF2, if every adsorbate crowds every other": "none", "what the precursor's own deposition leaves of each window if its carbon can also become graphite with no barrier": {"rev-vdW-DF2": "375 to 400 °C", "r²SCAN+rVV10": "400 °C"}, "caveat": "Within rev-vdW-DF2's window, a long dose of the precursor by itself favours solid C. It might go on decomposing on that solid, which the model can't show, so a real window may end far lower.", "solids_within_a_cycle": "At 400 °C rev-vdW-DF2 favours solid C after Rh(hfac)(CO)2, by 0.57 eV an atom. The model keeps such atoms on top, for another dose to remove, so a real film may be less pure, or that solid.", "self-limited growth, without the window's other conditions": {"rev-vdW-DF2": "375 to 400 °C", "r²SCAN+rVV10": "325 to 400 °C", "optB88-vdW": "375 to 400 °C", "RPBE": "none"}}}